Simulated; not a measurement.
{"formula": "Rb2VCl4F", "space_group": "P4/mmm", "property": "Bader charges", "method": {"name": "r²SCAN+U+rVV10 (U = 1 eV on V), with Bader's analysis of the density", "program": "our DFT code", "known_error": "In our tests on over 100 crystals, our DFT code's and VASP's mean charges of an element differed by 0.01 e in the median, and by about 0.3 e at most, in perchlorates, where our DFT code's match a calculation with all the electrons."}, "notes": ["A Bader charge is not an oxidation state: in a salt it's usually smaller, and in an alloy it also counts how the atoms share the space.", "Our own script averages the atoms' charges, and gives any maximum of the density on a bond between two like atoms of a non-metal or metalloid to those atoms.", "The remaining notes are on the crystal's structure and ground state.", "In our tests on five chlorides and bromides, the gap in r²SCAN with a U was up to 1.5 eV too narrow. We have tested no fluoride, whose gap may be several eV too narrow.", "r²SCAN+U+rVV10 can choose the wrong magnetic order, or give one to a crystal that really has none."], "values": {"mean_charges_e": {"Rb": 0.86, "V": 1.91, "Cl": -0.72, "F": -0.76}, "mean_basin_volumes_Å3": {"Rb": 25.9, "V": 8.9, "Cl": 31.2, "F": 13.8}}, "structure": {"cell": {"a": 7.422, "c": 3.971}, "sites": [["Rb", "2e", 0, 0.5, 0.5], ["V", "1a", 0, 0, 0], ["Cl", "4j", 0.2276, 0.2276, 0], ["F", "1b", 0, 0, 0.5]], "relaxed_in": "r²SCAN+U+rVV10 (U = 1 eV on V)", "starting_structure": "a calculated one, made by putting other elements into a structure from the Materials Project or the Crystallography Open Database and relaxing it with the learned potential PET-OMat"}, "ground_state": {"method": "r²SCAN+U+rVV10", "program": "our DFT code", "energy_above_hull_meV_per_atom": 1, "magnetic_order": "antiferromagnetic"}, "notes_on_the_results": {"notes": ["The basins leave out 9% of the cell, where the density is under 0.001 electrons per bohr³."]}, "run_times": {"this_property": ["Our DFT code, r²SCAN+U+rVV10 single point with Bader charges (16 atoms, 96 k-points, spin-polarised): 55 s on 16 vCPUs (Intel Xeon)."]}}